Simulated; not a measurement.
{"formula": "Na3Bi3PaSe8", "space_group": "R-3m", "property": "effective masses", "method": {"name": "r²SCAN+rVV10 without spin–orbit coupling or phonons, as the bare bands' conductivity masses, averaged over each edge's carriers at 300 K", "program": "The DFT code and BoltzTraP2 26.3.1", "known_error": "We have no test on magnets or on bands as narrow as its holes', whose masses depend strongly on the functional, and whose real carriers often hop as small polarons."}, "notes": ["A carrier's mass is the harmonic mean over directions.", "The distance to the next band is the least at one k-point, among the states within 0.1 eV of the edge.", "The masses are averaged over magnetic domains.", "The moments are held in their order, which a real crystal may have lost at 300 K. Another order, even of nearly the same energy, can halve or double a heavy mass.", "Values are capped at 50 mₑ. A heavier mass is only rough, and the interpolation's noise can make it far too light.", "In reality an actinide's 5f bands are much changed by spin–orbit coupling and by correlation, which are left out, so the figures for any edge that is made of them are only a rough guide.", "The remaining notes are on the crystal's structure and ground state.", "Few compounds of Pa have been made, so a missing competing phase is likelier than usual.", "A partly filled 5f shell has several states in r²SCAN, and a calculation can end in one that is up to 0.1 eV per atom above the lowest, with another gap and another ranking of the magnetic orders.", "r²SCAN puts the filled 5f levels of protactinium too high and the empty ones too low, so the real gap may be much wider than r²SCAN's.", "With spin–orbit coupling a gap in r²SCAN+rVV10 is usually too narrow, so it needn't be nearer the real one than the gap without.", "r²SCAN+rVV10 can choose the wrong magnetic order, or give one to a crystal that really has none."], "caution": "Some of these results are doubtful; see the notes after them.", "values": {"electron_mass_mₑ": 0.37, "electron_masses_by_direction_mₑ": {"in the ab plane": 0.26, "along c": 2.4}, "electron_density_of_states_mass_mₑ": 0.52, "effective_density_of_conduction_states_at_300_K_per_cm3": 9.5e+18, "distance_to_the_next_conduction_band_of_its_spin_eV": 0.14, "hole_mass_mₑ": 46, "hole_masses_by_direction_mₑ": {"in the ab plane": 34, "along c": "over 50"}, "hole_density_of_states_mass_mₑ": 14, "effective_density_of_valence_states_at_300_K_per_cm3": 1.3e+21, "distance_to_the_next_valence_band_of_its_spin_eV": 1.53}, "structure": {"cell": {"a": 8.374, "c": 20.841}, "sites": [["Na", "9d", 0.5, 0, 0.5], ["Bi", "9e", 0.5, 0, 0], ["Pa", "3a", 0, 0, 0], ["Se", "6c", 0, 0, 0.2523], ["Se", "18h", 0.1633, 0.8367, 0.0784]], "relaxed_in": "r²SCAN+rVV10", "starting_structure": "a calculated one from the Alexandria database"}, "ground_state": {"method": "r²SCAN+rVV10", "program": "dft", "energy_above_hull_meV_per_atom": 20, "magnetic_order": "antiferromagnetic", "kind_of_order_is_decided_in_this_method": false}, "notes_on_the_results": {"notes": ["Spin–orbit coupling, which is left out, takes much of r²SCAN+rVV10's gap, so the real masses may be far from these, and even several times lighter.", "Holes: 34.2 mₑ in the ab plane and 170 along c, with a harmonic mean of 46.5. Their density-of-states mass, with all bands and valleys, is 14.1 mₑ. At the edge's own wavevector, the next band of its spin lies 1.67 eV lower. Among the states within 0.1 eV of the edge, that vertical distance falls to about 1.53 eV.", "The gap of these bands, 0.33 eV, is well under HSE06's, 1.51, so a light band's mass is probably too light.", "The magnetic cell is twice as large as the crystal's primitive cell. That folds the bands, so the next band can be the same one, brought from another wavevector.", "The remaining notes are on the crystal's structure and ground state.", "The ground state's moments on protactinium are the spins alone, without the orbital moments that spin–orbit coupling brings. The real moments on protactinium, and their order, may be quite different, or they may vanish.", "The magnetic order is undecided, since the lowest states are too close to rank with confidence. The spins lie 8.4 Å or more apart and hardly couple, so they would be paramagnetic at all but the lowest temperatures.", "The gap depends on the order: in r²SCAN+rVV10 and on the same k-points, another state, with a net moment of 1.0 μB per formula unit, has a gap that is 0.06 eV narrower."]}, "run_times": {"this_property": ["r²SCAN+rVV10 single point with band energies, 7 runs (30 atoms, 64 k-points, spin-polarised): from 33 s (bands at 1 k-point) to 9.1 min (bands at 320 k-points) on 16 vCPUs (Intel Xeon), summing to 32 min.", "BoltzTraP2, band interpolation and Boltzmann transport (30 atoms, 12 bands, 673 irreducible k-points): 13 s on 4 vCPUs (AMD EPYC).", "Together these used 8.5 vCPU-hours."]}}